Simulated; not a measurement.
{"formula": "Pb3TiO5", "space_group": "P2_1", "property": "band gap", "method": {"name": "HSE06, without phonons or spin–orbit coupling, but for the values that name the coupling", "program": "dft", "known_error": "In our tests on 25 oxides of early transition metals to which it gave 2 to 4 eV, HSE06 missed the measured gap, mostly an edge of absorption, by 0.4 eV on average, and was usually too wide."}, "notes": ["HSE06's band edges were sought on its k-mesh, at points where the ground state's bands lie at or near their edges, and where its own levels pointed to a narrower gap. So a place that symmetry doesn't fix is usually taken from those bands, and is only rough.", "The change that spin–orbit coupling makes to the gap is from HSE06 made self-consistent with it.", "Coordinates of k are in the reciprocal axes of the conventional cell."], "values": {"band_gap_eV": 3.56, "gap_type": "indirect", "valence_top_at": "zone-boundary point k = (0, 0, 0.5)", "conduction_bottom_at": "near k = (0.26, 0, 0.31)", "least_direct_gap_eV": 3.81, "least_direct_gap_at": "near k = (0.2, 0, 0.33)", "band_gap_with_spin_orbit_eV": 3.39, "least_direct_gap_with_spin_orbit_eV": 3.61}, "structure": {"cell": {"a": 5.459, "b": 10.56, "c": 5.65, "beta": 93.63}, "sites": [["Pb", "2a", 0.0222, 0, 0.0096], ["Pb", "2a", 0.0091, 0.2711, 0.5024], ["Pb", "2a", 0.4727, 0.5167, 0.5488], ["Ti", "2a", 0.4714, 0.2793, 0.0465], ["O", "2a", 0.1436, 0.9558, 0.3947], ["O", "2a", 0.2014, 0.8154, 0.9011], ["O", "2a", 0.3266, 0.3598, 0.7862], ["O", "2a", 0.3191, 0.3471, 0.2959], ["O", "2a", 0.4117, 0.1117, 0.0399]], "relaxed_in": "r²SCAN", "starting_structure": "a calculated one from the Open Quantum Materials Database"}, "ground_state": {"method": "r²SCAN", "program": "dft", "energy_above_hull_meV_per_atom": 32, "band_gap_eV": 3.03, "band_gap_with_spin_orbit_eV": 2.85, "magnetic_order": "none"}, "run_times": {"this_property": ["HSE06 single point with band energies, 2 runs (18 atoms): 19 s (12 k-points, bands at 4 k-points) and 30 s (18 k-points, bands at 6 k-points) on 16 vCPUs (AMD EPYC).", "HSE06+SOC single point with band energies (18 atoms, 12 k-points, bands at 4 k-points): 1.9 min on 32 vCPUs (AMD EPYC).", "Together these used 73 vCPU-minutes."]}}